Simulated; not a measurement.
{"formula": "HgNi2I6", "space_group": "P-31m", "property": "relaxed structure and formation energy", "method": {"name": "r²SCAN+U+rVV10 (U = 2.4 eV on Ni)", "program": "our DFT code", "known_error": "On oxides and halides with a U in our tests, it missed measured formation enthalpies by 0.03 eV per atom and volumes by 2% on average. Its competing phases and elements may have used any of our builds. Put on one zero, their energies agreed within 0.13 meV per atom in nine of ten, but about one magnetic run in fifty ended in another state."}, "notes": ["A learned potential took the relaxation's first steps, and DFT finished it. No distortion of lower symmetry was looked for, except any that an order of spins or orbitals brings, so the crystal may be unstable against one.", "The values with spin–orbit coupling rest on a further run, with no atom moved and the spins started along c. All the others leave it out. In our tests on six compounds, our DFT code and VASP differed by 0.01 eV per atom on average in the coupling's effect on the formation energy.", "The hull is built from a list of measured and predicted phases of these elements, in the same method. Most of those were relaxed by a learned potential and then loosely by DFT, which in a few left the potential's cell as it was.", "The energies of the metals with a U, and of O₂, F₂ and Cl₂, each have a shift that is fitted to measured formation enthalpies.", "The formation energy is relative to solid Hg, Ni's fitted energy and solid I₂.", "Our list of phases has no other structure of this formula, so none was compared.", "Its gap is called direct or indirect in the zone of the magnetic cell, which is twice as large as the crystal's primitive cell and folds its bands.", "In our tests on five chlorides and bromides, the gap in r²SCAN with a U was up to 1.5 eV too narrow.", "With spin–orbit coupling a gap in r²SCAN+U+rVV10 is usually too narrow, so it needn't be nearer the real one than the gap without.", "r²SCAN+U+rVV10 can choose the wrong magnetic order, or give one to a crystal that really has none."], "caution": "Some of these results are doubtful; see the notes after them.", "structure": {"cell": {"a": 7.049, "c": 6.754}, "sites": [["Hg", "1a", 0, 0, 0], ["Ni", "2c", "1/3", "2/3", 0], ["I", "6k", 0.3567, 0, 0.238]], "relaxed_in": "r²SCAN+U+rVV10 (U = 2.4 eV on Ni)", "before_relaxation": {"source": "a calculated one from the Alexandria database", "space_group": "P-31m", "cell": {"a": 7.114, "c": 7.44}, "sites": [["Hg", "1a", 0, 0, 0], ["Ni", "2c", "1/3", "2/3", 0], ["I", "6k", 0.3645, 0, 0.2116]]}}, "values": {"formation_energy_eV_per_atom": -0.268, "energy_above_hull_meV_per_atom": 31, "band_gap_eV": 1.65, "gap_is_direct": false, "least_direct_gap_eV": 1.69, "density_g_per_cm3": 6.17, "volume_Å3_per_atom": 32.29, "magnetic_order": "antiferromagnetic", "kind_of_order_is_decided_in_this_method": true, "net_moment_μB_per_formula_unit": 0.0, "formation_energy_with_spin_orbit_eV_per_atom": -0.255, "band_gap_with_spin_orbit_eV": 1.37, "dimensions_of_bonding": 2, "is_polar": false, "nearest_neighbours_Å": {"Ni–I": 2.78, "Hg–I": 2.98}, "neighbours": {"Hg": "6 I at 2.98 Å [HgI₆ octahedron, angles 86 to 94°]", "Ni": "6 I at 2.78 Å [NiI₆ octahedron, angles 86 to 94°]", "I": "2 Ni at 2.78 Å and 1 Hg at 2.98 Å"}, "lowest_mixture_of_other_formulas": [{"formula": "NiI2", "space_group": "R-3m", "share_of_atoms": 0.667, "formation_energy_eV_per_atom": -0.283, "structure_is_from": "the Materials Project"}, {"formula": "HgI2", "space_group": "Cmc2_1", "share_of_atoms": 0.333, "formation_energy_eV_per_atom": -0.332, "structure_is_from": "the Materials Project"}], "energy_above_that_mixture_meV_per_atom": 31}, "notes_on_the_results": {"notes": ["Through its 6 I, Hg shares edges with 6 Ni. Through its 6 I, Ni shares edges with 3 Hg and 3 Ni.", "The strongest bonds, judged by their lengths, form layers, and the shortest contact between those is I–I at 4.08 Å.", "Occupations of the d shells' natural orbitals, out of 1 for each spin, with U = 2.4 eV on Ni: Ni, majority 1.00 × 5 and minority 0.99 × 3, 0.25 × 2.", "Its band edges weren't searched for again with spin–orbit coupling, so its gap with that may be too wide."]}, "run_times": {"relaxation_and_ground_state": ["The learned potential PET-OMat, first guess at the structure, which DFT may not use (9 atoms): 9 s on 4 vCPUs (AMD EPYC).", "Our DFT code, r²SCAN+U+rVV10 single point, 6 runs (9 atoms): from 8 s (4×4×4 k-mesh, light settings) to 27 s (4×4×4 k-mesh, spin-polarised, light settings) on 4 vCPUs (Intel Xeon), summing to 2.0 min.", "Our DFT code, r²SCAN+U+rVV10 single point, 9 runs (18 atoms, spin-polarised, light settings): from 7 s (32 k-points) to 46 s (48 k-points) on 16 vCPUs, summing to 2.5 min.", "Our DFT code, r²SCAN+U+rVV10 relaxation, 4 runs (spin-polarised): from 13 s (9 atoms, 150 k-points, 2 steps) to 23 s (18 atoms, 75 k-points, 4 steps) on 16 vCPUs (Intel Xeon), summing to 70 s.", "Our DFT code, r²SCAN+U+rVV10 single point with band energies, 4 runs (18 atoms, spin-polarised): from 11 s (12 k-points, bands at 8 k-points) to 59 s (75 k-points, bands at 42 k-points) on 16 vCPUs (Intel Xeon), summing to 2.0 min.", "Our DFT code, r²SCAN+U+rVV10+SOC single point with band energies (18 atoms, 12 k-points, bands at 8 k-points): 3.2 min on 16 vCPUs (Intel Xeon).", "Together these used 2.5 vCPU-hours."]}}